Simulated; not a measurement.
{"formula": "Cs3Sr2Br2Cl5", "space_group": "I4/mmm", "property": "band gap", "method": {"name": "HSE06, without phonons or spin–orbit coupling, but for the values that name the coupling", "program": "dft"}, "notes": ["The change that spin–orbit coupling makes to the gap is from HSE06 made self-consistent with it.", "Coordinates of k are in the reciprocal axes of the conventional cell."], "structure": {"cell": {"a": 5.602, "c": 29.102}, "sites": [["Cs", "2a", 0, 0, 0], ["Cs", "4e", 0, 0, 0.1788], ["Sr", "4e", 0, 0, 0.4027], ["Br", "4e", 0, 0, 0.3002], ["Cl", "2b", 0, 0, 0.5], ["Cl", "8g", 0, 0.5, 0.0931]], "relaxed_in": "r²SCAN+rVV10", "starting_structure": "a calculated one from the Alexandria database"}, "values": {"band_gap_eV": 5.84, "gap_type": "indirect, but nearly direct", "valence_top_at": "zone-boundary point k = (0.5, 0.5, 0)", "conduction_bottom_at": "Γ", "least_direct_gap_eV": 5.87, "least_direct_gap_at": "Γ", "band_gap_with_spin_orbit_eV": 5.71, "gap_type_with_spin_orbit": "direct", "valence_top_with_spin_orbit_at": "Γ", "least_direct_gap_with_spin_orbit_eV": 5.71}, "ground_state": {"method": "r²SCAN+rVV10", "program": "dft", "energy_above_hull_meV_per_atom": 34, "band_gap_eV": 5.22, "magnetic_order": "none"}, "notes_on_the_results": {"on_the_method": {"known_error": "In our tests on ten ionic halides to which it gave 4 to 6 eV, HSE06 was 1.1 to 2.6 eV narrower than the measured band gap."}}, "run_times": {"this_property": ["HSE06 single point with band energies, 2 runs (12 atoms, bands at 4 k-points): 19 s (9 k-points) and 26 s (25 k-points) on 16 vCPUs (Intel Xeon).", "r²SCAN+SOC single point with band energies (12 atoms, 25 k-points, with a search for the band edges over many further k-points): 26 s on 16 vCPUs (AMD EPYC).", "HSE06+SOC single point with band energies (12 atoms, 9 k-points, bands at 1 k-point): 78 s on 16 vCPUs (Intel Xeon).", "r²SCAN single point, 2 runs (12 atoms): 10 s (25 k-points) and 18 s (100 k-points) on 4 vCPUs (Intel Xeon).", "r²SCAN single point with band energies, 2 runs (12 atoms, 25 k-points): 15 s (bands at 10 k-points) and 36 s (bands at 30 k-points) on 4 vCPUs (Intel Xeon).", "Together these used 45 vCPU-minutes."]}}